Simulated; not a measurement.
{"formula": "Bi2CoSnO6", "space_group": "P2_1/c", "property": "lattice thermal conductivity", "of": {"temperature_K": 300}, "method": {"name": "the phonons' Boltzmann equation with three-phonon, four-phonon and isotope scattering but none by spins, and wave-like tunnelling between branches, on forces from r²SCAN+U", "program": "The DFT code, phono3py 4.13 and FourPhonon 1.3, with our own scripts for the force constants", "known_error": "In our test of r²SCAN near 300 K on 7 crystals with such strongly damped phonons, it was typically a factor of 1.4 from the measured value, and mostly too low. None of those was a metal or a magnet, or held hydrogen."}, "notes": ["The crystal is taken as perfectly ordered, and any mixing of its elements on one kind of site, as in a solid solution, would usually lower the conductivity, and greatly if their masses differ widely.", "The conductivity is a mean over directions, for the perfect lattice as it is at 0 K, whether or not that survives to this temperature.", "The force constants were fitted to the forces in 36 randomly displaced supercells, with Born charges found by perturbation theory with PBEsol+U, on the crystal as relaxed in that, with a U of 3.32 eV on Co.", "The strongest bonds set the cubic forces' share, which says little of a loosely held atom.", "The carriers' medians are weighted by the heat that each mode carries, and that of the free path needn't be the product of the other two. These medians follow whichever modes still carry the heat, so more scattering can raise them.", "Branches are counted from the lowest at each wavevector.", "The phonons' mesh has 315 wavevectors, and a listed mode's share of the heat is that of all its equivalent wavevectors together. The modes nearest Γ also stand for the longer waves that the mesh misses, so their shares, and those of the lowest frequencies, depend on the mesh. The four-phonon rates are sampled at random, so the lifetime and share of a mode that is scattered mostly that way can be far off.", "Tunnelling between branches is in the conductivity, and is left out of the shares of the heat and of the medians.", "An element's sites are numbered in the order in which the structure lists them.", "The heat capacity and the diffusivity too are the vibrations' alone.", "Wavevectors q are in the reciprocal axes of the conventional cell.", "The vibrations are calculated without spin–orbit coupling, which can shift them with such heavy atoms.", "The remaining notes are on the crystal's structure and ground state.", "In our tests on oxides, the gap in r²SCAN with a U missed measured ones by 0.5 eV on average, and was about as often too wide as too narrow.", "With spin–orbit coupling a gap in r²SCAN+U is usually too narrow, so it needn't be nearer the real one than the gap without.", "r²SCAN+U can choose the wrong magnetic order, or give one to a crystal that really has none."], "caution": "Some of these results are doubtful; see the notes after them.", "values": {"conductivity_W_per_m_K": 1.4, "conductivity_by_axis_W_per_m_K": {"a": 1.3, "b": 1.2, "c": 1.5}, "principal_conductivities_W_per_m_K": [1.2, 1.3, 1.8], "isotopically_pure_conductivity_W_per_m_K": 1.4, "conductivity_in_100_nm_grains_W_per_m_K": 1.3, "conductivity_by_axis_within_one_100_nm_grain_W_per_m_K": {"a": 1.2, "b": 1.2, "c": 1.4}, "frequency_below_which_heat_is_carried_in_100_nm_grains_cm-1": {"50%": 86, "90%": 350}, "percent_of_heat_by_the_lowest_three_branches_in_100_nm_grains": 35, "lattice_thermal_diffusivity_mm2_per_s": 0.53, "isochoric_heat_capacity_MJ_per_m3_K": 2.7, "heat_carriers": {"median_free_path_nm": 1.9, "median_speed_km_per_s": 1.9, "median_lifetime_ps": 1.5, "percent_of_heat_capacity_that_carries_half_the_heat": 2.6}, "frequency_below_which_heat_is_carried_cm-1": {"50%": 70, "90%": 295}, "percent_of_heat_by_frequency_cm-1": {"0 to 50": 42, "50 to 100": 17, "100 to 150": 9, "150 to 200": 10, "200 to 250": 6, "250 to 300": 5, "300 to 350": 1, "350 to 400": 2, "400 to 450": 2, "450 to 500": 3, "over 500": 2}, "percent_of_heat_by_branch": {"1": 19, "2": 20, "3": 4, "4": 2, "5": 3, "6": 3, "7 to 60": 48}, "modes_that_carry_the_most_heat": [{"branch": 1, "at": "q = (0, 0, 1/5)", "equivalent_wavevectors": 2, "frequency_cm-1": 23, "speed_km_per_s": 2.7, "lifetime_ps": 23, "percent_of_heat": 3.8}, {"branch": 2, "at": "q = (0, 0, 1/5)", "equivalent_wavevectors": 2, "frequency_cm-1": 26, "speed_km_per_s": 2.9, "lifetime_ps": 19, "percent_of_heat": 3.5}, {"branch": 2, "at": "q = (1/9, 0, 0)", "equivalent_wavevectors": 2, "frequency_cm-1": 21, "speed_km_per_s": 2.6, "lifetime_ps": 22, "percent_of_heat": 3.2}, {"branch": 1, "at": "q = (1/9, 0, 0)", "equivalent_wavevectors": 2, "frequency_cm-1": 20, "speed_km_per_s": 2.3, "lifetime_ps": 25, "percent_of_heat": 2.9}, {"branch": 1, "at": "q = (1/9, 0, −1/5)", "equivalent_wavevectors": 2, "frequency_cm-1": 18, "speed_km_per_s": 2.4, "lifetime_ps": 24, "percent_of_heat": 2.9}, {"branch": 1, "at": "q = (0, 1/7, 0)", "equivalent_wavevectors": 2, "frequency_cm-1": 18, "speed_km_per_s": 2.2, "lifetime_ps": 22, "percent_of_heat": 2.5}, {"branch": 2, "at": "q = (0, 1/7, 1/5)", "equivalent_wavevectors": 4, "frequency_cm-1": 29, "speed_km_per_s": 2.3, "lifetime_ps": 12, "percent_of_heat": 2.5}, {"branch": 2, "at": "q = (1/9, 0, −1/5)", "equivalent_wavevectors": 2, "frequency_cm-1": 19, "speed_km_per_s": 2.3, "lifetime_ps": 18, "percent_of_heat": 2.0}], "heat_capacity_weighted_anharmonic_linewidth_percent_of_frequency": 7.3, "that_linewidth_without_four_phonon_scattering_percent": 4.2, "cubic_forces_at_classical_thermal_displacements_percent_of_harmonic": 15, "four_phonon_percent_of_heat_carrying_phonons_scattering": 32, "tunnelling_percent_of_conductivity": 42}, "structure": {"cell": {"a": 5.52, "b": 5.895, "c": 9.603, "beta": 124.59}, "sites": [["Bi", "4e", 0.2408, 0.0475, 0.751], ["Co", "2a", 0, 0, 0], ["Sn", "2d", 0.5, 0, 0.5], ["O", "4e", 0.1361, 0.1825, 0.4506], ["O", "4e", 0.2743, 0.696, 0.4475], ["O", "4e", 0.3668, 0.0367, 0.2507]], "relaxed_in": "r²SCAN+U (U = 2.3 eV on Co)", "starting_structure": "a calculated one from the Alexandria database"}, "ground_state": {"method": "r²SCAN+U", "program": "dft", "energy_above_hull_meV_per_atom": 50, "magnetic_order": "antiferromagnetic"}, "notes_on_the_results": {"notes": ["Those differ slightly, which adds to the error of any difference between the runs, and can by itself fail a check.", "The direction of the lowest principal value lies along b.", "The forces are those of the antiferromagnetic state that was calculated, at 0 K. Its spins or orbitals then have less symmetry than the crystal, so the fit averages the force constants over their domains, and misses the harmonic forces by 0.3%. Heat that the spins carry is left out, and so is their scattering of phonons. That scattering would lower the lattice's part, above all where the spins are disordered. In our test at 300 K, MnF₂, MnO and MnTe, and NiO and Fe₂O₃ with a U, came out at 0.7 to 1.4 times their measured conductivities, but Cr₂O₃ at 3.4 times.", "The conductivity would be 51% higher without four-phonon scattering, and unchanged in the relaxation-time approximation.", "Our own correction for the longest sound waves, which phono3py's mesh samples poorly, gives 8% of the conductivity.", "The grains' walls are taken to scatter every phonon. The conductivity in grains includes 0.61 W/(m K) of tunnelling, which was calculated again with the walls' scattering added to the modes' widths. The values by axis within one grain include tunnelling.", "Tunnelling isn't calculated again for the mean values without four-phonon scattering and with one isotope of each element, but is held at 0.60 W/(m K).", "By the fitted force constants, the lowest optical mode at Γ is 48 cm⁻¹, with 54% of its kinetic energy on O (27% on O2 and 22% on O1), 29% on Bi and 13% on Sn; and the lowest mode of the waves that double the cell, at q = (0, 1/2, 0), is 40 cm⁻¹, with 90% of its kinetic energy on Bi. Under 40 cm⁻¹ the fit can be off by tens of cm⁻¹, and can hide a weak instability. A mode can be low because its atoms are heavy, so these shares needn't show which atom is held most loosely.", "At 300 K its phonons are strongly damped. Heat then also shifts their frequencies, which is left out, and can change the value by a third or more.", "A separate calculation of its harmonic spectrum, by frozen waves, found no imaginary mode at its own wavevectors.", "The remaining notes are on the crystal's structure and ground state.", "The ground state's band edges weren't searched for again with spin–orbit coupling, so its gap with that may be too wide."]}, "run_times": {"this_property": ["Drawing of randomly displaced supercells: 3 s on 4 vCPUs (Intel Xeon).", "r²SCAN+U single point, 39 runs (spin-polarised): from 76 s (120 atoms, 4 k-points) to 14 min (200 atoms, 2 k-points) on 16 vCPUs, summing to 2.8 h.", "r²SCAN+U single point, with its SCF unconverged (200 atoms, 2 k-points, spin-polarised): 92 min on 16 vCPUs (Intel Xeon).", "r²SCAN+U single point (200 atoms, 2 k-points, spin-polarised): 68 min on 32 vCPUs (AMD EPYC).", "PBEsol+U single point, 3 runs (40 atoms, spin-polarised): from 16 s (16 k-points) to 36 s (90 k-points) on 16 vCPUs, summing to 72 s.", "PBEsol+U search for the lowest filling of the orbitals (40 atoms, 8 k-points, spin-polarised, light settings): 3.1 min on 16 vCPUs (AMD EPYC).", "PBEsol+U relaxation (40 atoms, 16 k-points, spin-polarised, 6 steps): 26 s on 16 vCPUs (AMD EPYC).", "PBEsol+U single point with band energies, 4 runs (40 atoms, 90 k-points, spin-polarised): from 39 s to 84 s (both of those: bands at 17 k-points) on 16 vCPUs, summing to 4.3 min.", "PBEsol+U DFPT permittivity and Born charges with their ground state (40 atoms, 36 k-points, further k-points of its own for the field's response, spin-polarised): 7.0 min on 16 vCPUs (Intel Xeon).", "phono3py and FourPhonon, phonon Boltzmann transport with three-phonon scattering and randomly sampled four-phonon processes, after a fit of force constants to given forces (20 atoms, 315 three-phonon q-points): 4.3 min on 16 vCPUs (Intel Xeon).", "Together these used 111 vCPU-hours."]}}